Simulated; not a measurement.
{"formula": "Al4SbAs3", "space_group": "P-43m", "property": "thermal expansion", "method": {"name": "the quasi-harmonic approximation to first order (Grüneisen's relation), by finite displacements in r²SCAN+rVV10", "program": "The DFT code for the forces and stresses, with our own scripts for the phonons and their sums", "known_error": "In our test of r²SCAN on 31 insulators without moments, mostly simple and all bonded in three dimensions, the mean coefficient near 300 K was typically 9% from the measured one, and nine in ten were within 20%."}, "notes": ["The phonons are frozen waves at 5 special wavevectors, in supercells of up to 32 atoms, with the crystal pulled and pushed by up to 0.8%.", "The modes and the stiffness are kept as at 0 K, so above 300 K a real crystal's coefficient usually rises further than these do.", "The full quasi-harmonic approximation, which lets the crystal soften as it swells and here, as a simplification, takes each frequency as a straight line in the strain, tends to overshoot in insulators.", "The listed modes are at the volume of 0 K, and their Grüneisen parameters are for pressure from all sides. A single mode's is less sure than a group's, above all at a low frequency.", "Left out are defects, melting and other changes of phase, and any anharmonicity beyond the modes' shift with strain.", "A mean coefficient is over the directions, and at one temperature unless a range is named. The bulk moduli are Reuss's bound. Those at 0 and 300 K are the static lattice's at those temperatures' volumes, so they have only the softening that comes from swelling. The modes are grouped by frequency, and their Grüneisen parameters are weighted by heat capacity. Those, the thermal pressures and any compliances are at the volume of 0 K with zero-point motion, and the mean coefficient is the thermal pressure over three times the modulus there.", "Wavevectors q are in the reciprocal axes of the conventional cell.", "The values leave out spin–orbit coupling.", "The remaining notes are on the crystal's structure and ground state.", "Without spin–orbit coupling, a narrow gap in r²SCAN+rVV10 of a compound of Sb, Te, Hg or Tl can be too wide as well as too narrow.", "With spin–orbit coupling a gap in r²SCAN+rVV10 is usually too narrow, so it needn't be nearer the real one than the gap without."], "structure": {"cell": {"a": 5.79}, "sites": [["Al", "4e", 0.2591, 0.2591, 0.2591], ["Sb", "1a", 0, 0, 0], ["As", "3c", 0, 0.5, 0.5]], "relaxed_in": "r²SCAN+rVV10", "starting_structure": "an ordered model of a disordered alloy, made by putting other elements into a structure from the Materials Project or the Crystallography Open Database and relaxing it with the learned potential PET-OMat"}, "values": {"mean_linear_expansion_at_300_K_1e-6_per_K": 4.5, "mean_linear_expansion_by_temperature_1e-6_per_K": {"100 K": 0.9, "200 K": 3.5, "300 K": 4.5, "400 K": 5.0, "500 K": 5.2, "700 K": 5.4, "1000 K": 5.5, "1300 K": 5.6}, "mean_linear_expansion_from_300_to_1000_K_1e-6_per_K": 5.3, "fully_quasi_harmonic_expansion_at_300_K_1e-6_per_K": 4.6, "mean_gruneisen_parameter_at_300_K": 0.63, "mean_frequency_by_third_of_the_modes_cm-1": {"lowest": 92, "middle": 247, "highest": 344}, "gruneisen_parameter_by_third_of_the_modes": {"lowest": -0.4, "middle": 1.2, "highest": 1.2}, "part_of_mean_expansion_by_third_of_the_modes_1e-6_per_K": {"lowest": -1.0, "middle": 2.9, "highest": 2.7}, "thermal_pressure_at_300_K_MPa_per_K": 0.95, "zero_point_swelling_percent_of_volume": 0.42, "volume_at_300_K_Å3_per_atom": 24.41, "density_at_300_K_g_per_cm3": 3.86, "static_bulk_modulus_GPa": 71, "bulk_modulus_at_0_K_GPa": 70, "bulk_modulus_at_300_K_GPa": 70, "heat_capacity_at_constant_pressure_at_300_K_J_per_K_mol_atoms": 22.2, "specific_heat_at_300_K_J_per_g_K": 0.392, "calculated_wavevectors": [{"at": "q = (1/4, 0, 0)", "percent_of_zone": 12.5, "modes_as_cm-1_and_gruneisen_parameter": [[48, 0.1], [48, 0.1], [73, 1.1], [90, -1.0], [90, -1.0], [106, -0.6], [108, -0.8], [108, -0.8], [116, -0.8], [187, 1.09], [193, 1.13], [193, 1.13], [314, 1.72], [315, 1.74], [315, 1.74], [322, 1.6], [322, 1.6], [325, 1.51], [339, 1.17], [339, 1.17], [350, 1.14], [359, 1.07], [380, 1.0], [383, 0.89]]}, {"at": "q = (1/4, 1/4, 0)", "percent_of_zone": 25.0, "modes_as_cm-1_and_gruneisen_parameter": [[50, -0.4], [69, 0.1], [92, -1.1], [96, -0.1], [99, -0.2], [106, -0.6], [110, -0.7], [112, 0.3], [132, -0.3], [177, 1.12], [184, 1.06], [189, 1.17], [315, 1.7], [316, 1.66], [317, 1.7], [322, 1.59], [325, 1.56], [325, 1.5], [337, 1.2], [341, 1.16], [348, 1.21], [352, 1.13], [368, 0.92], [371, 1.03]]}, {"at": "q = (1/2, 1/4, 0)", "percent_of_zone": 25.0, "modes_as_cm-1_and_gruneisen_parameter": [[78, -0.3], [79, -0.4], [93, 0.0], [98, -0.3], [102, -0.4], [105, -0.4], [121, -0.1], [135, -0.3], [148, 0.8], [151, 1.0], [180, 1.08], [182, 1.14], [316, 1.6], [318, 1.6], [323, 1.59], [324, 1.65], [325, 1.57], [330, 1.35], [333, 1.26], [333, 1.24], [338, 1.43], [341, 1.11], [364, 1.02], [365, 1.0]]}, {"at": "q = (1/2, 1/4, 1/4)", "percent_of_zone": 25.0, "modes_as_cm-1_and_gruneisen_parameter": [[69, -0.8], [79, -0.8], [82, -0.3], [87, -0.1], [95, -0.7], [96, -0.5], [110, -0.1], [123, -0.1], [165, 0.8], [167, 0.9], [180, 0.89], [192, 0.99], [320, 1.62], [320, 1.57], [325, 1.6], [327, 1.56], [327, 1.56], [335, 1.27], [335, 1.32], [337, 1.41], [338, 1.2], [345, 1.07], [360, 1.05], [362, 1.0]]}, {"at": "q = (1/2, 1/2, 1/4)", "percent_of_zone": 12.5, "modes_as_cm-1_and_gruneisen_parameter": [[71, -0.9], [71, -0.9], [80, -1.0], [82, -0.9], [86, -0.2], [96, -0.3], [96, -0.3], [99, -0.2], [181, 0.8], [181, 0.8], [182, 0.77], [197, 1.03], [326, 1.61], [327, 1.64], [328, 1.53], [328, 1.53], [329, 1.48], [335, 1.32], [335, 1.32], [339, 1.29], [348, 1.17], [351, 1.1], [351, 1.1], [358, 0.99]]}]}, "ground_state": {"method": "r²SCAN+rVV10", "program": "dft", "energy_above_hull_meV_per_atom": 30, "magnetic_order": "none"}, "notes_on_the_results": {"notes": ["As a check, a set that samples the zone more coarsely (2 special wavevectors, in supercells of up to 32 atoms) gives a mean coefficient of 4.5 × 10⁻⁶/K and a mean Grüneisen parameter of 0.63. Both sets were chosen by the learned potentials PET-OMAD and PET-MAD, which give 3.1 and 5.2 × 10⁻⁶/K for the mean coefficient, on structures that the potentials relaxed and DFT didn't.", "In the coarser set of wavevectors, the Grüneisen parameters of the groups of modes differ by up to 0.02, and their mean frequencies by up to 1%.", "Modes with a negative Grüneisen parameter, which stiffen as the crystal swells, take 1.2 × 10⁻⁶/K from the mean coefficient, which is 20% of what the rest adds. In the coarser set that share is 20%. They lie at 92 cm⁻¹ on average, with 53% of their kinetic energy on As.", "In DFT the crystal has no imaginary mode at the wavevectors that were calculated for these numbers, near the volume that zero-point motion gives it. It is stable throughout the zone in the learned potentials PET-OMAD, PET-MAD and PET-OMat, on structures that the potentials relaxed and DFT didn't.", "A separate calculation of its harmonic spectrum, by frozen waves, found no imaginary mode at its own wavevectors."]}, "run_times": {"this_property": ["The learned potential PET-OMAD, relaxation, and quasi-harmonic phonons in supercells (8-atom unit cell): 49 s on 4 vCPUs (Intel Xeon).", "The learned potential PET-MAD, relaxation, and quasi-harmonic phonons in supercells (8-atom unit cell): 2.1 min on 4 vCPUs (AMD EPYC).", "The learned potential PET-OMat, relaxation, and quasi-harmonic phonons in supercells (8-atom unit cell): 46 s on 4 vCPUs (Intel Xeon).", "r²SCAN+rVV10 single point, 8 runs (8 atoms, 108 k-points): 7 to 10 s each on 4 vCPUs (AMD EPYC), summing to 69 s.", "r²SCAN+rVV10 single point, 56 runs (32 atoms): from 23 s (32 k-points) to 39 s (48 k-points, 526 eV cutoff) on 16 vCPUs (AMD EPYC), summing to 27 min.", "Together these used 7.5 vCPU-hours."]}}